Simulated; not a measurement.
{"formula": "Rb3Nb2AsSe11", "space_group": "Cc", "property": "a calculation that gave no result", "of": "the gap's shift by zero-point motion and by warming, and its slope", "method": {"name": "the gap with temperature, starting from the crystal as relaxed in r²SCAN+rVV10", "program": "Our DFT code for the ground state", "settings": {"functional": "PBEsol"}, "in_general": "Second-order perturbation theory (Allen, Heine and Cardona, non-adiabatic) shifts the ground state's band edges by PBEsol's or r²SCAN's harmonic phonons, corrected for long polar waves. Thermal expansion comes from a learned potential, which relaxes the crystal itself, and its effect from the ground state's method. Anharmonicity, spin–orbit coupling and excitons are omitted. PBE's zero-point shifts mostly lie within 25% of measured ones (Miglio and others, 2020), and slopes are usually too gentle. A run that names no functional takes r²SCAN where the tool allows that for the crystal, and otherwise PBEsol. In our tests on 15 crystals, r²SCAN's zero-point shifts were 40% over measured ones at the median. PBEsol's shifts are ABINIT's or Quantum ESPRESSO 7.5's, with our own pseudopotentials. r²SCAN's are VASP's, from displaced supercells. Our scripts join the sums and work out α, the expansion, supercells' force constants and, outside ABINIT, the longest waves."}, "notes": ["Its times may leave out other runs that it had begun."], "structure": {"cell": {"a": 15.099, "b": 13.216, "c": 10.045, "beta": 99.97}, "sites": [["Rb", "4a", 0, 0.0676, 0], ["Rb", "4a", 0.1114, 0.4211, 0.7562], ["Rb", "4a", 0.2482, 0.0783, 0.6703], ["Nb", "4a", 0.1993, 0.2283, 0.2735], ["Nb", "4a", 0.3822, 0.2957, 0.0871], ["As", "4a", 0.4641, 0.1577, 0.8219], ["Se", "4a", 0.0334, 0.168, 0.6738], ["Se", "4a", 0.0882, 0.3101, 0.0775], ["Se", "4a", 0.1176, 0.343, 0.4311], ["Se", "4a", 0.1298, 0.0792, 0.3315], ["Se", "4a", 0.2028, 0.2056, 0.0145], ["Se", "4a", 0.296, 0.4635, 0.0263], ["Se", "4a", 0.3052, 0.4059, 0.2493], ["Se", "4a", 0.3307, 0.2514, 0.4792], ["Se", "4a", 0.3679, 0.1613, 0.2927], ["Se", "4a", 0.3948, 0.3198, 0.8294], ["Se", "4a", 0.3943, 0.1, 0.0102]], "relaxed_in": "r²SCAN+rVV10", "starting_structure": "a measured one from the Crystallography Open Database"}, "notes_on_the_results": {"notes": ["On the meshes that this cell's shape and symmetry call for, the gap with temperature could outlast the 20 hours that a run is given here."]}}